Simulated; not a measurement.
{"formula": "LaPO4", "space_group": "P2_1/c", "property": "an insulator's quasiparticle gap, with spin–orbit coupling", "method": {"name": "G₀W₀ with spin–orbit coupling, starting from the crystal as relaxed in r²SCAN", "program": "dft", "run_in": "G₀W₀ with spin–orbit coupling", "as_run": ["G₀W₀ from r²SCAN, by the DFT code, on the structure that r²SCAN relaxed in the DFT code, with the screening's full dependence on frequency and without phonons. Each band edge is then moved as spin–orbit coupling moves it in r²SCAN. G₀W₀'s gap includes the effect of the self-energy's off-diagonal terms."], "by_quantity": ["band gap, least direct gap: G₀W₀ from r²SCAN, plus r²SCAN's shift by spin–orbit coupling"], "in_general": "One step of many-body perturbation theory corrects the band edges, usually r²SCAN's. With elements beyond Ni, each then moves as spin–orbit coupling moves it in r²SCAN. Excitons and phonons are left out. On 23 heavy-atom crystals it missed measured gaps by 0.2 eV on average and 0.9 at worst, mostly too wide. Beyond those, CsF's was 0.8 too narrow. Those tests extrapolated the basis, where this calculation takes the DFT code's correction for it, and their errors needn't hold where compact d or f levels form a band edge. None of these tests had the self-energy's off-diagonal terms. The DFT code calculates the quasiparticle levels, and r²SCAN's with and without the coupling. Our own scripts extrapolate the first in k-points, apply the DFT code's correction for the incomplete basis and the effect of its off-diagonal terms, interpolate them onto the crystal's denser bands, and add the coupling's effect.", "caveats": ["No parameter was fitted to measurement, but r²SCAN is G₀W₀'s usual start here because it came nearest to measured gaps in tests, which may have included this crystal."]}, "caution": "Some of these results are doubtful; see the notes after them.", "structure": {"cell": {"a": 6.511, "b": 7.098, "c": 8.299, "beta": 126.42}, "sites": [["La", "4e", 0.1818, 0.16, 0.2826], ["P", "4e", 0.3078, 0.6637, 0.1953], ["O", "4e", 0.1172, 0.6694, 0.6194], ["O", "4e", 0.1959, 0.5078, 0.2507], ["O", "4e", 0.3292, 0.6074, 0.0264], ["O", "4e", 0.4187, 0.215, 0.1291]], "relaxed_in": "r²SCAN", "starting_structure": "a measured one from the Crystallography Open Database"}, "values": {"band_gap_by_G₀W₀_plus_r²SCAN's_shift_by_spin–orbit_coupling_in_eV": 8.66, "least_direct_gap_by_G₀W₀_plus_r²SCAN's_shift_by_spin–orbit_coupling_in_eV": 8.77, "excess_of_the_least_direct_gap_over_the_band_gap_by_G₀W₀_plus_r²SCAN's_shift_by_spin–orbit_coupling_in_eV": 0.11}, "notes_on_the_results": {"notes": ["G₀W₀ from r²SCAN, by the DFT code, on the structure that r²SCAN relaxed in the DFT code, with the screening's full dependence on frequency and without phonons. Each band edge is then moved as spin–orbit coupling moves it in r²SCAN. G₀W₀'s gap includes the effect of the self-energy's off-diagonal terms.", "Band gap in G₀W₀, with spin–orbit coupling: 8.66 eV, indirect, from the zone-boundary point k = (0.5, 0, 0) to Γ. The least direct gap is 8.77 eV, at Γ. Here k is in the reciprocal axes of the conventional cell. Without the coupling the band gap is 8.69 eV. The steps and the error that follow are of that gap.", "The off-diagonal terms bring another state to the conduction bottom.", "Convergence: 20 k-points, with the screening and the empty bands cut off at 100 eV, give an unconverged 8.52 eV between the two states that form the edges once the basis is corrected, but before the bands mix. Extrapolating the mesh, from 8 and 20 points, changes that by −0.01 eV. The DFT code's own correction for the incomplete basis, taken from two further runs on that finer mesh, one without it and one with it and with the program's own choice of bands and screening cutoff, changes it by +0.52 eV. The self-energy's off-diagonal terms, which let the bands mix, are from one more run on that mesh, with more bands, and change the gap by −0.34 eV. An edge lies between the mesh's points, where the correction is interpolated. The numerical error is about ±0.27 eV, mostly from the basis. That error's share from the basis isn't measured for this crystal, but is taken as 40% of the correction, and at least 0.25 eV. That of the mixing is taken as 1% of the gap.", "Leaving out phonons usually makes such a gap too wide, but G₀W₀ itself can fall short here, and the two errors then partly cancel: against measured gaps with the phonons' narrowing removed, G₀W₀ from r²SCAN (with an extrapolated basis) was 0.3 eV too narrow in MgO and 0.9 in LiF. r²SCAN can mix the empty f levels of La with the d levels, which the off-diagonal terms can undo. Any remark on the bands' order is for the states before they mix. The compact f levels of La converge very slowly with the basis in GW, so where they form a band edge, the gap rests on the DFT code's correction for that basis, and may be off by a few tenths of an eV.", "The self-energy's off-diagonal terms, which G₀W₀ usually leaves out, are included here. They change its band gap by −0.34 eV, and that figure may be off by an amount that isn't measured for this crystal."], "on_the_method": {"caveats": ["Leaving out phonons usually makes such a gap too wide, but G₀W₀ itself can fall short here, and the two errors then partly cancel: against measured gaps with the phonons' narrowing removed, G₀W₀ from r²SCAN (with an extrapolated basis) was 0.3 eV too narrow in MgO and 0.9 in LiF.", "r²SCAN can mix the empty f levels of La with the d levels, which the off-diagonal terms can undo. Any remark on the bands' order is for the states before they mix. The compact f levels of La converge very slowly with the basis in GW, so where they form a band edge, the gap rests on the DFT code's correction for that basis, and may be off by a few tenths of an eV.", "The self-energy's off-diagonal terms, which G₀W₀ usually leaves out, are included here. They change its band gap by −0.34 eV, and that figure may be off by an amount that isn't measured for this crystal.", "An edge lies between the mesh's points, where the correction is interpolated. The numerical error is about ±0.27 eV, mostly from the basis. That error's share from the basis isn't measured for this crystal, but is taken as 40% of the correction, and at least 0.25 eV. That of the mixing is taken as 1% of the gap."], "uncertainty_of_the_calculation": {"band gap": "0.27 eV"}}}, "run_times": {"this_calculation": ["G₀W₀@r²SCAN quasiparticle energies with their ground state (24 atoms, 8 k-points, 781 bands, 100 eV screening cutoff): 14 min on 4 vCPUs (Intel Xeon).", "G₀W₀@r²SCAN quasiparticle energies with their ground state (24 atoms, 20 k-points, 781 bands, 100 eV screening cutoff): 12 min on 16 vCPUs (Intel Xeon).", "G₀W₀@r²SCAN quasiparticle energies without the basis correction, with their ground state (24 atoms, 20 k-points, 781 bands, 100 eV screening cutoff): 1.7 min on 16 vCPUs (Intel Xeon).", "G₀W₀@r²SCAN quasiparticle energies with the basis correction, with their ground state (24 atoms, 20 k-points, 570 bands, 101 eV screening cutoff): 41 s on 16 vCPUs (Intel Xeon).", "G₀W₀@r²SCAN quasiparticle energies with the basis correction and off-diagonal terms, with their ground state (24 atoms, 20 k-points, 696 bands, 101 eV screening cutoff): 3.4 min on 16 vCPUs (Intel Xeon).", "r²SCAN single point with band energies, 2 runs (24 atoms, 36 k-points): 12 s (bands at 2 k-points) and 21 s (bands at 8 k-points) on 4 vCPUs (Intel Xeon).", "r²SCAN+SOC single point with band energies (24 atoms, 36 k-points, with a search for the band edges over many further k-points): 16 min on 16 vCPUs (Intel Xeon).", "Together these used 10 vCPU-hours."]}}